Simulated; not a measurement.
{"formula": "Hg(PF6)Br", "space_group": "P1", "property": "spin–orbit splittings at the band edges", "method": {"name": "r²SCAN with spin–orbit coupling", "program": "dft", "known_error": "In our tests on 11 semiconductors with no atom heavier than tellurium, r²SCAN's split-off energies were typically 5% under the measured ones (in Carrier and Wei, arXiv:cond-mat/0403409), while its gaps are usually too narrow, and its spin splittings have had only one test against measurement (Sakano et al., arXiv:1205.3005)."}, "notes": ["The bands, and so the gap, were made self-consistent with spin–orbit coupling, with no atom moved.", "Coordinates of k are in the reciprocal axes of the conventional cell.", "The remaining notes are on the crystal's structure and ground state.", "The gap of a halide in r²SCAN+rVV10 is typically 25 to 35% too narrow, by our tests."], "caution": "The crystal's structure or ground state is in some doubt; see the notes after the results.", "structure": {"cell": {"a": 4.604, "b": 5.21, "c": 5.836, "alpha": 93.14, "beta": 89.82, "gamma": 99.32}, "sites": [["Hg", "1a", 0, 0, 0], ["P", "1a", 0.9929, 0.4384, 0.6171], ["Br", "1a", 0.4855, 0.9139, 0.1646], ["F", "1a", 0.1324, 0.3696, 0.374], ["F", "1a", 0.1854, 0.7267, 0.631], ["F", "1a", 0.2594, 0.3297, 0.7489], ["F", "1a", 0.7307, 0.541, 0.4962], ["F", "1a", 0.8056, 0.1446, 0.6205], ["F", "1a", 0.8579, 0.4998, 0.872]], "relaxed_in": "r²SCAN+rVV10", "starting_structure": "a calculated one from the Alexandria database"}, "values": {"r²SCAN_gap_without_the_coupling_eV": 2.34, "r²SCAN_gap_with_the_coupling_eV": 2.32, "valence_top_at": "near k = (0.48, 0, 0.06)", "conduction_bottom_at": "Γ", "valence_spin_splitting_meV": 8, "valence_spin_splitting_coefficient_α_eV_Å": 0.11, "conduction_spin_splitting_meV": 0, "conduction_spin_splitting_coefficient_α_eV_Å": 0.09}, "ground_state": {"method": "r²SCAN+rVV10", "program": "dft", "energy_above_hull_meV_per_atom": 0, "magnetic_order": "none"}, "notes_on_the_results": {"notes": ["Without the coupling, neither edge is a threefold level that lies clear of the other bands, so no split-off energy is given.", "Spins at the valence edge: the band's two branches lie 7.9 meV apart. The edge lies 0.073 Å⁻¹ from the zone-boundary point k = (0.5, 0, 0), where time reversal makes them meet, and 2.1 meV higher than the band there. Near that point they part by 2αk, with a linear coefficient α of 0.11 eV Å roughly along [1 0 0] and next to nothing across it. The edge's offset is partly in a direction with less splitting, and parts the levels only as 0.036 Å⁻¹ would at the largest α. The spins keep mostly to one axis, roughly along [1 −3 −1]. Their component along it makes up 96% of their squared length, with each direction of k weighted by its splitting squared. Rashba's pattern makes up 34% of the spins' squared length, with the same weights.", "Spins at the conduction edge: the band's two branches lie within 1 meV of each other. Near Γ they part by 2αk, with a linear coefficient α of 0.09 eV Å roughly along [3 −1 0], 0.06 roughly along [1 3 2], and next to nothing at right angles to both. The spins circle round the point at right angles to k, in Rashba's pattern. Their component along any one axis makes up at most 67% of their squared length, with each direction of k weighted by its splitting squared. Rashba's pattern makes up 96% of the spins' squared length, with the same weights.", "The remaining notes are on the crystal's structure and ground state.", "The crystal's strongest bonds, judged by their lengths, formed layers before its relaxation, and now form a three-dimensional network."]}, "run_times": {"this_property": ["r²SCAN single point (9 atoms, 72 k-points): 13 s on 4 vCPUs (Intel Xeon).", "r²SCAN single point (9 atoms, 280 k-points): 12 s on 16 vCPUs (Intel Xeon).", "r²SCAN single point with band energies (9 atoms, 72 k-points, bands at 234 k-points): 9 s on 16 vCPUs (Intel Xeon).", "r²SCAN single point with band energies (9 atoms, 72 k-points, bands at 29 k-points): 13 s on 4 vCPUs (Intel Xeon).", "r²SCAN+SOC single point with band energies (9 atoms, 72 k-points, with a search for the band edges over many further k-points): 28 s on 16 vCPUs (Intel Xeon).", "Together these used 15 vCPU-minutes."]}}